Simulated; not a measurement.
{"formula": "K2N2Se", "space_group": "C2/c", "property": "spin–orbit splittings at the band edges", "method": {"name": "r²SCAN with spin–orbit coupling", "program": "dft", "known_error": "In our tests on 11 semiconductors with no atom heavier than tellurium, r²SCAN's split-off energies were typically 5% under the measured ones (in Carrier and Wei, arXiv:cond-mat/0403409), while its gaps are usually too narrow, and its spin splittings have had only one test against measurement (Sakano et al., arXiv:1205.3005)."}, "notes": ["The bands, and so the gap, were made self-consistent with spin–orbit coupling, with no atom moved.", "The crystal has an inversion, which with time reversal keeps every level twofold, so no band's spins are split.", "Coordinates of k are in the reciprocal axes of the conventional cell.", "The remaining notes are on the crystal's structure and ground state.", "The gap in r²SCAN+rVV10 is typically 20 to 30% too narrow, by our tests."], "values": {"r²SCAN_gap_without_the_coupling_eV": 1.96, "r²SCAN_gap_with_the_coupling_eV": 1.88, "valence_top_at": "zone-boundary point k = (0.5, 0.5, −0.5)", "conduction_bottom_at": "Γ", "valence_spin_splitting_meV": 0, "valence_spin_splitting_coefficient_α_eV_Å": 0, "conduction_spin_splitting_meV": 0, "conduction_spin_splitting_coefficient_α_eV_Å": 0}, "structure": {"cell": {"a": 9.508, "b": 5.525, "c": 9.506, "beta": 109.75}, "sites": [["K", "8f", 0.1244, 0.2456, 0.1256], ["N", "8f", 0.2297, 0.3317, 0.5207], ["Se", "4e", 0, 0.748, 0.25]], "relaxed_in": "r²SCAN+rVV10", "starting_structure": "a calculated one from the Alexandria database"}, "ground_state": {"method": "r²SCAN+rVV10", "program": "dft", "energy_above_hull_meV_per_atom": 0, "magnetic_order": "none"}, "notes_on_the_results": {"notes": ["Without the coupling, neither edge is a threefold level that lies clear of the other bands, so no split-off energy is given."]}, "run_times": {"this_property": ["r²SCAN single point, 2 runs (10 atoms): 10 s (48 k-points) and 27 s (192 k-points) on 4 vCPUs (Intel Xeon).", "r²SCAN single point with band energies, 2 runs (10 atoms, 48 k-points): 13 s (bands at 17 k-points) and 27 s (bands at 78 k-points) on 4 vCPUs (Intel Xeon).", "r²SCAN+SOC single point with band energies (10 atoms, 48 k-points, with a search for the band edges over many further k-points): 16 s on 16 vCPUs (Intel Xeon).", "Together these used 9.4 vCPU-minutes."]}}